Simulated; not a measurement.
{"fragment": "RhCl(PF3)", "formula": "RhPClF3", "covered_by": "Al(CH3)*, 6 in the cell, or 5.9 a nm²", "face": "RhAl(110)", "about": "Part of a network of reactions for the thermal atomic layer deposition of RhAl on itself. The slab was cut from the crystal at rev-vdW-DF2's lattice (a = 2.990 Å), and is 6.4 Å thick, with its lowest 50% of atoms held and Al and Rh outermost. In rev-vdW-DF2 it had the lowest surface energy of 8 endings of 5 low-index faces that aren't polar, each in its smallest cell, at chemical potentials midway between those of the film's equilibria with its two neighbouring solids. In rev-vdW-DF2's tests of this slab with Cl, CO and an adatom, a finer k-mesh than the energies' moved an energy of adsorption by up to 0.04 eV (2.3%), a wider cell (where the site was the same) by 0.009 eV (0.5%), and more held layers by 0.06 eV (3.7%), where the percentages are of those energies' mean size.", "method": "Plane-wave PAW DFT in our DFT code. rev-vdW-DF2 made the structures and vibrations, from starts that learned potentials proposed, and r²SCAN+rVV10, optB88-vdW and RPBE are single points on those structures. optB88-vdW is close kin to rev-vdW-DF2, so their agreement shows little. RPBE has no dispersion, so it binds large fragments too weakly, to the slab and to each other. A star marks what is adsorbed. Energies are electronic, with no zero-point energy unless they say so. PET-MAD ran with D3 dispersion. The slab is Al32Rh32, with its lowest 32 atoms held, in a cell of 1.01 nm² by 25 Å, with a dipole correction. Its k-mesh is 2×2 shifted for structures and 3×3 for energies, which are extrapolated from a Gaussian smearing of 0.2 eV. Each energy had a search for lower electronic states. rev-vdW-DF2's also tested for a magnet, and the other methods have spin only where it found one. In a bond or a structure the slab's atoms are marked (s) and the layer's (l), and z is from the slab's highest atom under the layer alone. Atoms count as bonded within 1.22 times the sum of their covalent radii plus 0.1 Å, and hollows of different stacking aren't told apart. The layer's copies are spectators, and whatever the equation names is added to them. Every structure has that same count, which stay whole on the slab but are arranged anew, and its energy is taken against the layer alone, as its own search arranged it, which needn't be the lowest way. What is added can squeeze the spectators into the rest of a small cell, which can cost more than on a wide face at this coverage. Only a metal atom that is added, bare or in a complex, may bond to spectators, and not if one of its ligands is their like. Any other bond to one counts as another species, and so as another step. Whether such a layer would form, or last at a process's temperature, isn't tested here.", "the_layer_alone_in_rev-vdW-DF2": {"copies_by_their_bonds": {"Al to 2 Al and 2 Rh": 6}}, "known_errors": ["Against 9 binding energies of H, O and small molecules on Ru, Rh and Ir, derived from measurements, the mean absolute error was 0.33 eV (29% of the mean size) in rev-vdW-DF2, 0.49 (43%) in r²SCAN+rVV10, 0.33 (29%) in optB88-vdW and 0.29 (25%) in RPBE. In rev-vdW-DF2, all of them were too strong. RPBE's error is mostly that of NH₃ and two alkanes, which it binds too weakly or not at all. In rev-vdW-DF2, 7 differences between them of over 0.2 eV (0.61 on average) were 25% off, and 100% had the right sign. So rev-vdW-DF2 missed our pass mark (0.2 eV and 25%, with differences under 50% off and 85% right in sign). Trends between faces are barely tested. No measured case had a halogen, a precursor or a large ligand, or was on Mo or a compound.", "In all 26 whole reactions that were checked against tabulated enthalpies (of metal halides, carbonyls and RuO₄), all four methods put the way from the gaseous precursor to the film too far uphill, by a mean 1.6 to 1.9 eV a molecule (47% to 57% of the mean size). Their spread doesn't show this error, and how it's shared among the steps is unknown.", "That check is of clean faces. Among spectators only two values were checked, water's binding among O on Ru and CO's barrier to burning among O on Rh (with 0.44 of a layer, against the measured 0.5), and the mean absolute error was 0.18 eV (20% of the mean size) in rev-vdW-DF2, 0.33 (37%) in r²SCAN+rVV10, 0.18 (21%) in optB88-vdW and 0.27 (30%) in RPBE. These are too few for a pass.", "A lower arrangement may exist. A fragment that is no step's reactant has seldom had such a start.", "Of 161 random states and tops on covered faces, a search twice as long from another seed found one lower by over 0.1 eV for 29 (18%), by 1.12 eV at most, and only a higher one for 25. It found one for 1 of the 2 that had none.", "In 14 random cases with no spin in the narrower cells, VASP's r²SCAN+rVV10 gave the saddles' heights over their two ends within 0.008 eV of this program's on average (1.0% of their mean size), and 0.04 eV at worst."], "search": "The learned potential PET-MAD relaxed 72 starts, and then 48 changes to the lowest. Some were set aside, as it bonded to a spectator (44 starts); one of the slab's atoms left its site (1 start). Another learned potential relaxed the lowest again. DFT relaxed 4 of the proposed structures.", "outcome": "No minimum was found in which it and the layer both stay whole, with no bond between them that would count as another species. In rev-vdW-DF2 the lowest of the starts that broke gave Rh(PF3)* + Cl*, and didn't leave the layer and the slab as they were.", "run_times": ["a search for a fragment's layers with the learned potential PET-MAD (124 atoms): 4,062 s on 16 vCPUs (AMD EPYC).", "anneals by molecular dynamics, and relaxations with a learned potential, and not DFT (94 atoms): 53 s on one shared H100.", "relaxations with a learned potential, and not DFT, 2 runs (94 to 100 atoms): 2 s each on one shared H100.", "rev-vdW-DF2 relaxation of a slab in our DFT code, 8 runs (94 to 100 atoms): 95 to 1,164 s each on 16 vCPUs (AMD EPYC, Intel Xeon).", "rev-vdW-DF2 single point on a slab in our DFT code, with a search for lower electronic states, 2 runs (94 atoms): 23 to 240 s each on 16 vCPUs (AMD EPYC).", "a search for a fragment's poses with the learned potential PET-MAD (70 atoms): 390 s on 16 vCPUs (AMD EPYC).", "a search for a fragment's poses among spectators with the learned potential PET-MAD (100 atoms): 518 s on 16 vCPUs (AMD EPYC).", "r²SCAN+rVV10 single point on a slab in our DFT code, with a search for lower electronic states (94 atoms): 149 s on 16 vCPUs (AMD EPYC).", "optB88-vdW single point on a slab in our DFT code, with a search for lower electronic states (94 atoms): 48 s on 16 vCPUs (AMD EPYC).", "RPBE single point on a slab in our DFT code, with a search for lower electronic states (94 atoms): 44 s on 16 vCPUs (AMD EPYC)."]}